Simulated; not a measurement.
{"formula": "Co2S3", "space_group": "P-31c", "property": "orbital make-up of the electronic states", "method": {"name": "r²SCAN, with Löwdin's projections of the states", "program": "our DFT code", "known_error": "In our tests on 61 crystals, our DFT code and VASP agreed within 0.05 eV on a centre and 1 point on a share nine times in ten, but another choice of orbitals often changes a share by 10 to 60% of itself, and typically moves a centre by 0.1 eV, or by 0.3 for an early metal's d and 0.7 for a metal's p."}, "notes": ["Our DFT code projects the states on free atoms' orbitals, made orthogonal by Löwdin's method, and our own script averages over energy, so counts and shares are approximate.", "A shell's centre is the mean energy of the middle 80% of its filled states, over all its element's atoms, and its marks are the means around their 10% and 90% points. Its count includes its share of the bonds, so a formally empty shell has one too.", "Energies are from the Fermi level, and states are counted down to −12 eV, or −17 for S 3p. A shell may have gaps between its marks, so its centre is a mean and needn't be a level. Weight in a distant band can pull a mark far out, and the centre too.", "Densities of states are of both spins, and are converged to about 5%, except beside narrow peaks and in dips. Those at the Fermi level are averaged over about 0.1 eV, so beside a steep edge they take in its tail.", "The rest of the states lies in shells that aren't named, such as most elements' outer s, or in no orbital, as between the atoms. Most metals' empty p shells aren't projected on, so their neighbours' counts and shares take in part of that weight.", "The remaining notes are on the crystal's structure and ground state.", "Without a U, r²SCAN can turn an insulating sulfide or selenide with moments into a metal, as r²SCAN did GaV₄S₈ in our tests, though most such metals had no gap in HSE06 either.", "r²SCAN can give a metal moments that are too large, or that the real one lacks, and can choose the wrong order."], "caution": "The crystal's structure or ground state is in some doubt; see the notes after the results.", "structure": {"cell": {"a": 5.816, "c": 10.138}, "sites": [["Co", "2b", 0, 0, 0], ["Co", "2c", "1/3", "2/3", 0.25], ["Co", "4f", "1/3", "2/3", 0.5093], ["S", "12i", 0.0078, 0.3374, 0.1131]], "relaxed_in": "r²SCAN", "starting_structure": "a guess, made by putting other elements into a known structure and scaling its cell"}, "values": {"filled_shells": {"Co 3d": {"electrons_per_atom": 7.6, "centre_eV": -2.14, "lower_mark_eV": -4.8, "upper_mark_eV": -0.7}, "S 3p": {"electrons_per_atom": 4.5, "centre_eV": -4.02, "lower_mark_eV": -6.5, "upper_mark_eV": -1.0}}, "states_at_the_fermi_level_per_eV_per_atom": 0.31, "mean_states_per_eV_per_atom_in_ranges_from_the_fermi_level": {"−1.5 to 0 eV": 1.24, "−0.3 to 0 eV": 0.5, "0 to 0.3 eV": 0.26, "0 to 1.5 eV": 0.39}, "shares_at_the_fermi_level_percent": {"S 3p": 50, "Co 3d": 46, "the rest": 4}, "states_at_the_fermi_level_per_eV_per_atom_of_its_element": {"Co 3d": 0.35, "S 3p": 0.26}}, "ground_state": {"method": "r²SCAN", "program": "our DFT code", "energy_above_hull_meV_per_atom": 56, "magnetic_order": "antiferromagnetic", "kind_of_order_is_decided_in_this_method": false}, "notes_on_the_results": {"notes": ["Within 1.5 eV of the Fermi level the density of states, per eV and atom and averaged over about 0.1 eV, is highest (2.31) at −1.30 eV. It stays above half of that from −1.58 to −0.63 eV, which reaches beyond those 1.5 eV. Within 1.5 eV of the Fermi level it is lowest (0.016) at +0.55 eV.", "The remaining notes are on the crystal's structure and ground state.", "Another structure of this formula, one from the Materials Project in space group R-3c, lies 32 meV per atom below the crystal.", "The magnetic order is undecided, since the lowest states are too close to rank with confidence."]}, "run_times": {"this_property": ["Our DFT code, r²SCAN single point with density of states (20 atoms, 196 k-points, 1,183-point k-mesh for the density of states, spin-polarised): 4.2 min on 16 vCPUs (Intel Xeon)."]}}